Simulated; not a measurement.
{"fragment": "Al(CH3)2", "formula": "AlC2H6", "covered_by": "C*, 9 in the cell, or 8.9 a nm²", "face": "RhAl(110)", "about": "Part of a network of reactions for the thermal atomic layer deposition of RhAl on itself. The slab was cut from the crystal at rev-vdW-DF2's lattice (a = 2.990 Å), and is 6.4 Å thick, with its lowest 50% of atoms held and Al and Rh outermost. In rev-vdW-DF2 it had the lowest surface energy of 8 endings of 5 low-index faces that aren't polar, each in its smallest cell, at chemical potentials midway between those of the film's equilibria with its two neighbouring solids. In rev-vdW-DF2's tests of this slab with Cl, CO and an adatom, a finer k-mesh than the energies' moved an energy of adsorption by up to 0.04 eV (2.3%), a wider cell (where the site was the same) by 0.009 eV (0.5%), and more held layers by 0.06 eV (3.7%), where the percentages are of those energies' mean size.", "method": "Plane-wave PAW DFT in our DFT code. rev-vdW-DF2 made the structures and vibrations, from starts that learned potentials proposed, and r²SCAN+rVV10, optB88-vdW and RPBE are single points on those structures. optB88-vdW is close kin to rev-vdW-DF2, so their agreement shows little. RPBE has no dispersion, so it binds large fragments too weakly, to the slab and to each other. A star marks what is adsorbed. Energies are electronic, with no zero-point energy unless they say so. PET-MAD ran with D3 dispersion. The slab is Al32Rh32, with its lowest 32 atoms held, in a cell of 1.01 nm² by 25 Å, with a dipole correction. Its k-mesh is 2×2 shifted for structures and 3×3 for energies, which are extrapolated from a Gaussian smearing of 0.2 eV. Each energy had a search for lower electronic states. rev-vdW-DF2's also tested for a magnet, and the other methods have spin only where it found one. In a bond or a structure the slab's atoms are marked (s) and the layer's (l), and z is from the slab's highest atom under the layer alone. Atoms count as bonded within 1.22 times the sum of their covalent radii plus 0.1 Å, and hollows of different stacking aren't told apart. Wavenumbers are with the slab held still, so by the reduced mass the stretch of a bond to one of its atoms is too low, by up to about half where that atom is much the lighter. The layer is held still too, so the stretch of a heavy atom's bond to one of its light atoms can be several times too low. The layer's copies are spectators, and whatever the equation names is added to them. Every structure has that same count, which stay whole on the slab but are arranged anew, and its energy is taken against the layer alone, as its own search arranged it, which needn't be the lowest way. What is added can squeeze the spectators into the rest of a small cell, which can cost more than on a wide face at this coverage. Only a metal atom that is added, bare or in a complex, may bond to spectators, and not if one of its ligands is their like. Any other bond to one counts as another species, and so as another step. Whether such a layer would form, or last at a process's temperature, isn't tested here.", "the_layer_alone_in_rev-vdW-DF2": {"copies_by_their_bonds": {"C to 2 Al and 2 Rh": 6, "C to 1 Al and 2 Rh": 2, "C to 2 Al and 3 Rh": 1}, "it_rebuilds_the_face": "It moves atoms of the slab by up to about 1.8 Å."}, "known_errors": ["Against 9 binding energies of H, O and small molecules on Ru, Rh and Ir, derived from measurements, the mean absolute error was 0.33 eV (29% of the mean size) in rev-vdW-DF2, 0.49 (43%) in r²SCAN+rVV10, 0.33 (29%) in optB88-vdW and 0.29 (25%) in RPBE. In rev-vdW-DF2, all of them were too strong. RPBE's error is mostly that of NH₃ and two alkanes, which it binds too weakly or not at all. In rev-vdW-DF2, 7 differences between them of over 0.2 eV (0.61 on average) were 25% off, and 100% had the right sign. So rev-vdW-DF2 missed our pass mark (0.2 eV and 25%, with differences under 50% off and 85% right in sign). Trends between faces are barely tested. No measured case had a halogen, a precursor or a large ligand, or was on Mo or a compound.", "In all 26 whole reactions that were checked against tabulated enthalpies (of metal halides, carbonyls and RuO₄), all four methods put the way from the gaseous precursor to the film too far uphill, by a mean 1.6 to 1.9 eV a molecule (47% to 57% of the mean size). Their spread doesn't show this error, and how it's shared among the steps is unknown.", "That check is of clean faces. Among spectators only two values were checked, water's binding among O on Ru and CO's barrier to burning among O on Rh (with 0.44 of a layer, against the measured 0.5), and the mean absolute error was 0.18 eV (20% of the mean size) in rev-vdW-DF2, 0.33 (37%) in r²SCAN+rVV10, 0.18 (21%) in optB88-vdW and 0.27 (30%) in RPBE. These are too few for a pass.", "A lower arrangement may exist. A fragment that is no step's reactant has seldom had such a start.", "Of 161 random states and tops on covered faces, a search twice as long from another seed found one lower by over 0.1 eV for 29 (18%), by 1.12 eV at most, and only a higher one for 25. It found one for 1 of the 2 that had none.", "In 14 random cases with no spin in the narrower cells, VASP's r²SCAN+rVV10 gave the saddles' heights over their two ends within 0.008 eV of this program's on average (1.0% of their mean size), and 0.04 eV at worst."], "search": "The learned potential PET-MAD relaxed 128 starts, and then 64 changes to the lowest. Some were set aside, as two spectators came within bonding distance (75 starts); it broke up (10 starts); it bonded to a spectator (2 starts); one of the slab's atoms left its site (1 start). Another learned potential relaxed the lowest again. DFT relaxed 5 of the proposed structures.", "reaction": "Al(solid) + 2 CH4(g) → Al(CH3)2* + H2(g)", "its_energy_eV": {"covered": {"rev-vdW-DF2": -1.61, "r²SCAN+rVV10": -1.8, "optB88-vdW": -1.77, "RPBE": -0.89, "range": "0.91 eV, 60% of their mean size (0.19 eV without RPBE)", "signs": "agree"}, "clean": {"rev-vdW-DF2": -0.13, "r²SCAN+rVV10": -0.23, "optB88-vdW": -0.2, "RPBE": 0.62}}, "rise_from_the_clean_face_eV": {"rev-vdW-DF2": -1.48, "r²SCAN+rVV10": -1.58, "optB88-vdW": -1.57, "RPBE": -1.51, "range": "0.10 eV, 7% of their mean size (0.10 eV without RPBE)", "signs": "agree"}, "in_rev-vdW-DF2": {"bonded": "Al to 2 Al and 2 Rh; C to 1 Al; Al to a spectator's C", "bonded_on_the_clean_face": "Al to 2 Al and 2 Rh; C to 1 Rh", "bonds_to_the_slab_Å": {"Al1–Rh(s)": [2.59, 2.98], "Al1–Al(s)": [2.86, 3.07], "C6–Al(s)": [2.06]}, "own_bonds_Å": {"Al1–C2": 1.96, "C2–H3": 1.1, "C2–H4": 1.1, "C2–H5": 1.1, "Al1–C6": 2.3, "C6–H7": 1.11, "C6–H8": 1.1, "C6–H9": 1.11}, "bader_charge_e": 0.69, "bader_charges_e": {"Al1": 2.19, "C2": -0.69, "H3": 0.01, "H4": -0.01, "H5": -0.01, "C6": -0.9, "H7": 0.01, "H8": 0.04, "H9": 0.06}, "work_function_eV": {"the_layer_alone": 4.74, "with_it": 4.43}, "to_the_nearest_spectators_Å": ["Al1–C(l) 1.91", "H9–C(l) 2.74", "Al1–C(l) 3.50"], "structure_Å": "Al1 0.00 0.00 1.03; C2 0.91 0.80 2.57; H3 0.70 1.88 2.65; H4 0.63 0.31 3.51; H5 2.00 0.69 2.45; C6 -2.14 0.40 1.77; H7 -1.78 -0.49 2.32; H8 -1.89 1.30 2.34; H9 -3.24 0.27 1.85; Al(s) -2.48 0.60 -0.26; Al(s) 1.68 -1.25 -1.21; Rh(s) -0.98 -1.07 -1.58; Rh(s) 0.40 1.25 -1.20; C(l) 0.35 -1.66 0.15; C(l) -4.35 -0.20 -0.61; C(l) 1.68 2.71 -0.43"}, "doubts": ["Some of these results are doubtful; see the notes after them."], "notes_on_the_results": {"doubts": ["Al(CH3)2*, with the layer, moves an atom of the slab by about 1.93 Å, so it doesn't simply lie on the face as that was cut.", "The layer itself may not last. In rev-vdW-DF2 a structure of it in which one of the slab's atoms left its site lay 0.51 eV lower, and was set aside."]}, "run_times": ["a search for a fragment's layers with the learned potential PET-MAD (80 atoms): 2,221 s on 16 vCPUs (AMD EPYC).", "anneals by molecular dynamics, and relaxations with a learned potential, and not DFT (73 atoms): 136 s on one shared H100.", "relaxations with a learned potential, and not DFT, 2 runs (73 to 82 atoms): 2 to 3 s each on one shared H100.", "rev-vdW-DF2 relaxation of a slab in our DFT code, 10 runs (73 to 82 atoms): 49 to 222 s each on 16 vCPUs (AMD EPYC, Intel Xeon).", "rev-vdW-DF2 single point on a slab in our DFT code, with a search for lower electronic states, 6 runs (73 to 82 atoms): 20 to 280 s each on 16 vCPUs (AMD EPYC, Intel Xeon).", "a search for a fragment's poses with the learned potential PET-MAD (73 atoms): 666 s on 16 vCPUs (Intel Xeon).", "a search for a fragment's poses among spectators with the learned potential PET-MAD (82 atoms): 819 s on 16 vCPUs (AMD EPYC).", "r²SCAN+rVV10 single point on a slab in our DFT code, with a search for lower electronic states, 3 runs (73 to 82 atoms): 106 to 271 s each on 16 vCPUs (AMD EPYC, Intel Xeon).", "optB88-vdW single point on a slab in our DFT code, with a search for lower electronic states, 3 runs (73 to 82 atoms): 35 to 68 s each on 16 vCPUs (AMD EPYC).", "RPBE single point on a slab in our DFT code, with a search for lower electronic states, 3 runs (73 to 82 atoms): 30 to 49 s each on 16 vCPUs (AMD EPYC, Intel Xeon).", "rev-vdW-DF2 force constants of an adsorbate by finite differences in our DFT code, 2 runs (82 atoms): 576 to 1,012 s each on 16 vCPUs (Intel Xeon)."]}